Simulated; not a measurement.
{"material": "amorphous Ga₂O₃", "defect": "Ge in place of Ga", "method": "These results are calculated by density functional theory, in the hybrid HSE06 unless a key names another functional. The film is modelled by 6 periodic cells, with no surface, which were chosen from 8 for a low energy and a wide gap. First the learned potential PET-MAD-S 1.6 quenched them from the melt at about 50 K/ps, with springs to keep hot anions from pairing. r²SCAN then aged each by keeping whichever of over 100 local disturbances lowered it, and r²SCAN+rVV10 relaxed it to zero stress. Plain r²SCAN then relaxed its atoms once more. Each site is a random Ga atom of a cell. The film only relaxes about the defect, and isn't melted or annealed with it, so an impurity that was there during growth may be bonded otherwise. Our plane-wave PAW DFT code relaxed each charge at fixed volume and spin, first in r²SCAN (500 eV) from distorted starts and from the neighbouring charges' structures, and then in HSE06 (450 eV) from the best of those, at the k-point (¼, ¼, ¼), with Γ too for the band edges. Spin–orbit coupling and zero-point motion are left out. Charged cells have Kumagai and Oba's correction, and vertical levels that of Gake et al., both in our own code, with the film's dielectric constants from perturbation theory in r²SCAN, at Γ in one to three of its cells.", "known_error": "In our tests, mostly on vacancies, H and main-group guests in oxides and nitrides, a site's thermodynamic level in HSE06 moved by 0.05 eV in VASP at the same structures (root mean square), by 0.2 in a cell four times as large, and by 0.2 with 60% more starts, which moved a mean of six sites by 0.1. Most hardly moved, and a few by 1 eV or more. Those starts moved HSE06's vertical levels by 0.4 eV, and formation energies in both HSE06 and r²SCAN by 0.2, apart from two sites in Si₃N₄. Where we compared them, HSE06's gaps of such cells lay from about 1.5 eV under measured ones (SiO₂ and AlN) to about 1 over (Nb₂O₅), so whether a level near an edge is in a real film's gap isn't settled.", "check_against_measurements": "In HSE06, eleven vertical levels in amorphous oxides were 0.9 eV from measured absorption, photoemission and detrapping energies (root mean square), which misses our bar of 0.6, though an absorption also has the attraction that these leave out. The error in a change was 1.2 eV, against 2.1 for predicting none. HSE06's thermodynamic levels in two silicate glasses failed against redox potentials in melts: under 80% of pairs were in order, and changes were worse than predicting none. A melt compensates each charge and these cells don't, and the errors follow the defect's charge, by about 1 eV for each unit.", "definitions": "A level is the Fermi level at which two relaxed charges are equal in energy, whatever barrier lies between them. A vertical level keeps the atoms of its first charge, and has no attraction between electron and hole. Each method's edges are its own highest filled and lowest empty levels of the same cell with nothing added. They can be tail states, and they and the film's own traps can lie on the miscoordinated atoms that a fast quench leaves. U is the level at which a charge gains an electron less that at which it loses one. It is given only at sites where every carrier is on or beside the defect, and the spin on the Ge changes in both steps with no bond between anions made or broken, so its mean needn't be the difference of the mean levels. A carrier counts as spread if under about half of it lies in a sphere of 15 atoms' volume. So small a cell can't hold a shallow, hydrogen-like state. A state with no unpaired electron is spin-restricted. Each method has its own state of each charge, which is the lowest that it found, except that one with a spread carrier has to be 0.7 eV lower to count, and one with a carrier trapped elsewhere 0.5 eV. Charges that weren't tried can be lower, as the film itself can trap further carriers. A bond is any contact within 0.45 Å of the covalent radii's sum that no third atom bridges at over 80°. Formation energies have the Fermi level at the method's own valence edge, and exchange atoms with Ge and α-Ga. They leave out what the glass itself gained, where undoing the defect shows a gain. If the Ge held all the change, its formal valence would be the charge plus 3. An atom's spin or share is that in its Voronoi cell.", "charges_tried": ["+1", "0", "−1"], "site": "3 of 6", "place_angstrom": [9.23, 6.94, 7.1], "bonds_of_the_Ga_that_was_there_in_r2scan": "O at 1.82, O at 1.82, O at 1.83, O at 1.85 Å", "the_host_cells_atoms_by_number_of_bonds_in_r2scan": {"Ga": {"4": 22, "5": 18, "6": 2}, "O": {"2": 3, "3": 56, "4": 4}}, "structure_before_relaxing_made_from_the_r2scan_host": {"lattice_angstrom": [[10.806, -0.07, -0.035], [-0.07, 10.583, -0.112], [-0.035, -0.112, 10.745]], "positions_angstrom": {"Ga1": [9.25, 9.66, 7.67], "Ga2": [9.33, 4.71, 9.43], "Ga3": [7.07, 9.95, 10.01], "Ga4": [5.19, 6.93, 9.35], "Ga5": [2.98, 9.05, 2.95], "Ga6": [3.52, 6.32, 3.69], "Ga7": [4.7, 2.98, 5.58], "Ga8": [5.3, 7.41, 1.64], "Ga9": [4.58, 8.32, 5.96], "Ga10": [6.98, 2.64, 0.25], "Ga11": [6.96, 1.22, 7.16], "Ga12": [1.47, 4.55, 2.58], "Ga13": [0.19, 9.32, 2.29], "Ga14": [6.44, 6.15, 4.71], "Ga15": [2.56, 6.43, 0.53], "Ga16": [10.35, 1.29, 6.19], "Ga17": [8.07, 5.56, 0.99], "Ga18": [10.37, 1.89, 3.12], "Ga19": [6.03, 4.12, 8.46], "Ga20": [1.74, 10.31, -0.12], "Ga21": [2.32, 7.9, 8.3], "Ga22": [1.24, 3.4, 8.19], "Ga23": [3.61, 5.46, 6.91], "Ga24": [7.68, 8.98, 5.11], "Ga25": [8.5, 3.92, 6.48], "Ga26": [1.06, 5.81, 5.72], "Ga27": [9.66, 6.29, 3.71], "Ga28": [7.96, 0.65, 2.39], "Ga29": [4.7, 3.48, 2.39], "Ga30": [4.65, 10.1, 8.8], "Ga31": [5.39, 0.29, 4.36], "Ga32": [8.11, 8.37, 2.28], "Ga33": [7.47, 3.68, 3.42], "Ga34": [2.36, 1.11, 4.75], "Ga35": [1.15, 9.05, 5.66], "Ga36": [2.24, 0.47, 7.78], "Ga37": [9.81, 0.41, 0.25], "Ga38": [1.0, 3.13, 0.18], "Ga39": [4.85, 0.37, 1.41], "Ga40": [10.54, 7.56, 10.1], "Ga41": [3.93, 2.06, 10.05], "O42": [7.3, 3.02, 7.6], "O43": [4.03, 2.16, 1.29], "O44": [7.8, 7.31, 4.15], "O45": [8.97, 5.25, 7.72], "O46": [2.43, 10.4, 5.97], "O47": [5.88, 9.41, 5.22], "O48": [7.6, 4.71, 5.08], "O49": [1.52, 7.55, 6.65], "O50": [6.42, -0.01, 8.35], "O51": [4.71, 4.01, 7.12], "O52": [0.65, 1.14, 10.65], "O53": [0.64, 2.98, 2.08], "O54": [6.47, 5.82, 8.82], "O55": [2.88, 5.59, 5.24], "O56": [3.67, 0.01, 10.57], "O57": [6.49, 3.72, 1.75], "O58": [2.41, 3.07, 9.69], "O59": [0.94, 1.73, 7.51], "O60": [1.57, 7.26, 9.98], "O61": [0.52, 1.32, 4.57], "O62": [8.13, 8.39, 6.76], "O63": [10.63, 9.95, 6.46], "O64": [3.3, 4.61, 2.74], "O65": [6.13, 0.89, 2.8], "O66": [9.85, 7.72, 2.46], "O67": [3.65, 0.28, 3.68], "O68": [5.66, 8.67, 9.78], "O69": [8.1, 9.8, 3.56], "O70": [9.49, 6.14, 10.61], "O71": [8.54, 1.73, 0.84], "O72": [4.73, 9.13, 1.98], "O73": [5.32, 6.62, 6.1], "O74": [4.41, 6.54, 0.26], "O75": [7.93, 4.1, 10.45], "O76": [6.15, 0.88, 0.12], "O77": [3.61, 6.48, 8.43], "O78": [10.01, 7.96, 8.4], "O79": [10.68, 3.52, 9.43], "O80": [7.88, 9.71, 0.99], "O81": [1.64, 4.89, 7.27], "O82": [8.57, 0.55, 6.6], "O83": [5.33, 6.34, 3.2], "O84": [2.98, 2.71, 5.21], "O85": [10.66, 9.24, 0.26], "O86": [1.43, 5.0, 0.78], "O87": [1.9, 9.82, 1.63], "O88": [10.09, 0.29, 2.22], "O89": [3.86, 1.15, 8.33], "O90": [1.13, 9.03, 3.87], "O91": [0.55, 5.44, 3.86], "O92": [7.11, 7.12, 1.27], "O93": [5.56, 3.56, 4.05], "O94": [5.72, 1.45, 5.79], "O95": [3.53, 8.1, 4.49], "O96": [8.68, 5.05, 2.66], "O97": [2.68, 7.2, 2.23], "O98": [8.57, 2.17, 3.53], "O99": [9.99, 3.09, 6.06], "O100": [3.92, 8.87, 7.59], "O101": [8.78, 10.36, 9.31], "O102": [1.69, 9.66, 8.81], "O103": [5.48, 3.07, 9.85], "O104": [10.1, 6.5, 5.55], "Ge105": [9.23, 6.94, 7.1]}}, "gap_in_hse06_ev": 3.79, "gap_in_r2scan_ev": 2.62, "levels": [{"charges": "+1/0", "above_valence_edge_in_hse06_ev": 3.69, "below_conduction_edge_in_hse06_ev": 0.1, "above_valence_edge_in_r2scan_ev": 2.78}, {"charges": "0/−1", "above_valence_edge_in_hse06_ev": 3.44, "below_conduction_edge_in_hse06_ev": 0.35, "above_valence_edge_in_r2scan_ev": 2.59}, {"charges": "+1/−1", "above_valence_edge_in_hse06_ev": 3.56, "below_conduction_edge_in_hse06_ev": 0.23, "above_valence_edge_in_r2scan_ev": 2.68}], "vertical_levels": [{"from_charge": "0", "to_charge": "+1", "above_valence_edge_in_hse06_ev": 1.72, "below_conduction_edge_in_hse06_ev": 2.07}, {"from_charge": "−1", "to_charge": "0", "above_valence_edge_in_hse06_ev": 1.93, "below_conduction_edge_in_hse06_ev": 1.86}], "u_by_charge_in_hse06_ev": {"0": -0.26}, "states_in_hse06": [{"charge": "+1", "unpaired_electrons": 0, "lowest_of_the_charges_tried_at_fermi_levels": "below 3.56 eV", "formation_energy_in_r2scan_ev": -0.56, "correction_included_in_hse06_ev": 0.19, "bonds_of_the_added_Ge": "O at 1.74, O at 1.75, O at 1.76, O at 1.78 Å", "other_minima": [{"uncorrected_energy_over_this_in_hse06_ev": 0.08, "unpaired_electrons": 0}], "unpaired_electrons_tried_in_either_method": [0], "starts": {"HSE06": 2, "r²SCAN": 7}, "largest_force_ev_per_angstrom": 0.018, "relaxed_positions_of_atoms_that_moved_over_0.15_angstrom": {"Ga14": [6.55, 6.28, 4.66], "Ga23": [4.1, 5.69, 6.82], "Ga24": [7.78, 9.2, 5.18], "O44": [7.91, 7.41, 4.17], "O55": [2.99, 5.58, 5.38], "O62": [8.17, 8.23, 6.77], "O73": [5.46, 6.77, 6.08], "O81": [1.13, 4.95, 7.38], "O82": [8.39, 0.25, 6.44], "O99": [9.79, 2.91, 6.01]}}, {"charge": "0", "unpaired_electrons": 1, "carriers": "on or beside the defect", "formation_energy_in_r2scan_ev": 2.22, "bonds_of_the_added_Ge": "O at 1.82, O at 1.85, O at 1.88, O at 1.91 Å", "atoms_with_most_spin": [{"atom": "Ge105", "spin": 0.46}, {"atom": "O62", "spin": 0.13, "from_the_added_atom_angstrom": 1.9, "bonds": "Ga at 1.79, Ga at 1.87, Ge at 1.91 Å"}, {"atom": "O45", "spin": 0.13, "from_the_added_atom_angstrom": 1.9, "bonds": "Ga at 1.82, Ge at 1.88, Ga at 1.89 Å"}], "unpaired_electrons_tried_in_either_method": [1], "starts": {"HSE06": 1, "r²SCAN": 11}, "largest_force_ev_per_angstrom": 0.039, "relaxed_positions_of_atoms_that_moved_over_0.15_angstrom": {"O45": [9.22, 5.15, 7.76], "O62": [8.17, 8.58, 6.66], "O78": [9.84, 7.85, 8.31], "O82": [8.67, 0.7, 6.67], "O99": [10.02, 3.14, 5.91], "Ge105": [8.91, 6.88, 7.09]}}, {"charge": "−1", "unpaired_electrons": 0, "carriers": "on or beside the defect", "lowest_of_the_charges_tried_at_fermi_levels": "above 3.56 eV", "formation_energy_in_r2scan_ev": 4.81, "correction_included_in_hse06_ev": 0.14, "bonds_of_the_added_Ge": "O at 1.96, O at 1.98, O at 2.02, O at 2.04 Å", "unpaired_electrons_tried_in_either_method": [0, 2], "starts": {"HSE06": 1, "r²SCAN": 19}, "largest_force_ev_per_angstrom": 0.024, "relaxed_positions_of_atoms_that_moved_over_0.15_angstrom": {"Ga1": [9.45, 9.42, 7.82], "Ga14": [6.58, 6.28, 4.83], "Ga24": [7.81, 9.58, 5.25], "O45": [9.35, 5.0, 7.75], "O62": [8.18, 8.66, 6.74], "O78": [9.81, 7.67, 8.36], "O79": [10.73, 3.44, 9.58], "O82": [8.4, 0.67, 6.18], "O93": [5.54, 3.41, 4.03], "O94": [5.55, 1.42, 5.84], "O99": [9.93, 3.04, 5.84], "Ge105": [8.64, 6.75, 6.99]}}]}